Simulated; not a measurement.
{"formula": "Be4Te3Se", "space_group": "P-4m2", "property": "Seebeck coefficient against doping and temperature", "of": {"carriers": "electrons"}, "method": {"name": "Boltzmann equation at a constant relaxation time, on r²SCAN's bands with spin–orbit coupling", "program": "The DFT code and BoltzTraP2 26.3.1", "known_error": "In our only tests with gaps over 1 eV in r²SCAN, on three oxides and TiCoSb, whose gaps reach 2.2 eV, it fell short of all 14 measured coefficients, typically by a third. Our checks add no k-points between the lines that a note describes, so a value can occasionally be off by several times what they show, above all where many bands cross near an edge, as in a supercell."}, "notes": ["Each mass is that of one parabolic band with as many electrons and the same conductivity or Seebeck coefficient.", "The values without an axis are for grains of all orientations side by side.", "While one sign of carrier conducts, the coefficient depends on how the relaxation time changes with energy, and not on its length. The second set of values has scattering in proportion to the density of states, which in doped crystals missed measurements by more, nearly always falling short, and sometimes had the wrong sign.", "Doping only moves the Fermi level in the static crystal's bands, which is crude at 10²¹ per cm³. Phonon drag and polarons are left out, and whether the crystal can be so doped or so heated isn't calculated.", "The remaining notes are on the crystal's structure and ground state.", "The gap in r²SCAN is typically 20 to 30% too narrow, by our tests.", "With spin–orbit coupling a gap in r²SCAN is usually too narrow, so it needn't be nearer the real one than the gap without."], "caution": "Some of these results are doubtful; see the notes after them.", "structure": {"cell": {"a": 3.92, "c": 11.049}, "sites": [["Be", "2g", 0, 0.5, 0.13], ["Be", "2g", 0, 0.5, 0.6103], ["Te", "1a", 0, 0, 0], ["Te", "2f", 0.5, 0.5, 0.2595], ["Se", "1d", 0, 0, 0.5]], "relaxed_in": "r²SCAN", "starting_structure": "a calculated one, made by putting other elements into a structure from the Materials Project or the Crystallography Open Database and relaxing it with the learned potential PET-OMat"}, "values": {"net_doping_per_cm3": [1e+18, 1e+19, 1e+20, 1e+21], "seebeck_coefficient_microvolt_per_K": {"300 K": [-409, -223, -98, -30], "600 K": [-535, -341, -173, -62], "900 K": [-608, -412, -228, -92]}, "seebeck_coefficient_with_scattering_by_density_of_states_microvolt_per_K": {"300 K": [-341, -154, -41, -11], "600 K": [-443, -250, -97, -26], "900 K": [-514, -318, -146, -43]}, "seebeck_coefficient_by_axis_microvolt_per_K": {"a": {"300 K": [-407, -221, -92, -28], "600 K": [-526, -332, -164, -59], "900 K": [-597, -401, -218, -89]}, "c": {"300 K": [-424, -245, -138, -35], "600 K": [-591, -396, -220, -70], "900 K": [-660, -462, -270, -101]}}, "conductivity_over_relaxation_time_1e18_per_ohm_m_s": {"300 K": [0.071, 0.7, 6.4, 54], "600 K": [0.065, 0.65, 6.2, 54], "900 K": [0.062, 0.61, 6.0, 53]}, "conductivity_over_relaxation_time_by_axis_1e18_per_ohm_m_s": {"a": {"300 K": [0.095, 0.94, 8.3, 59], "600 K": [0.085, 0.84, 7.7, 58], "900 K": [0.076, 0.76, 7.2, 58]}, "c": {"300 K": [0.021, 0.21, 2.7, 45], "600 K": [0.027, 0.27, 3.2, 44], "900 K": [0.033, 0.33, 3.6, 44]}}, "undoped_seebeck_coefficient_microvolt_per_K": {"900 K": -142}, "undoped_seebeck_coefficient_with_scattering_by_density_of_states_microvolt_per_K": {"900 K": -57}, "undoped_seebeck_coefficient_by_axis_microvolt_per_K": {"a": {"900 K": -227}, "c": {"900 K": 151}}, "undoped_conductivity_over_relaxation_time_1e18_per_ohm_m_s": {"900 K": 1.4e-05}, "undoped_conductivity_over_relaxation_time_by_axis_1e18_per_ohm_m_s": {"a": {"900 K": 1.6e-05}, "c": {"900 K": 9.5e-06}}, "undoped_carriers_of_each_sign_per_cm3": {"900 K": 130000000000000.0}, "fermi_level_above_the_conduction_band_bottom_eV": {"300 K": [-0.05, 0.02, 0.13, 0.42], "600 K": [-0.17, -0.05, 0.1, 0.41], "900 K": [-0.32, -0.14, 0.06, 0.4]}, "conductivity_mass_in_electron_masses": {"300 K": [0.4, 0.4, 0.44, 0.52], "600 K": [0.43, 0.43, 0.45, 0.53], "900 K": [0.46, 0.46, 0.47, 0.53]}, "seebeck_mass_in_electron_masses": {"300 K": [0.52, 0.54, 0.76, 1.0], "600 K": [0.69, 0.71, 0.82, 1.1], "900 K": [0.81, 0.82, 0.88, 1.1]}, "highest_power_factor_over_relaxation_time_1e10_W_per_m_K2_s": {"300 K": 6.7, "600 K": 22, "900 K": 45}, "doping_at_that_power_factor_per_cm3": {"300 K": 2e+20, "600 K": 3e+20, "900 K": 1e+21}, "seebeck_coefficient_at_that_power_factor_microvolt_per_K": {"300 K": -69, "600 K": -107, "900 K": -92}, "with_a_coefficient_of_at_least_100_microvolt_per_K": {"highest_power_factor_over_relaxation_time_1e10_W_per_m_K2_s": {"300 K": 6.1, "900 K": 45}, "doping_at_that_power_factor_per_cm3": {"300 K": 9e+19, "900 K": 8e+20}, "seebeck_coefficient_at_that_power_factor_microvolt_per_K": {"300 K": -101, "900 K": -100}}, "gap_of_these_bands_eV": 2.03}, "ground_state": {"method": "r²SCAN", "program": "dft", "energy_above_hull_meV_per_atom": 28, "magnetic_order": "none"}, "notes_on_the_results": {"notes": ["The bands have a gap of 2.03 eV, against a gap of 2.31 eV without spin–orbit coupling.", "Within 0.3 eV of their bottom, the conduction bands have minima at Γ (one valley), at M (one valley, 0.09 eV higher) and at M (one valley, 0.17 eV higher). Valleys with a barrier of under 15 meV between them count as one. Where two bands cross, the interpolation can make the crossing look like a valley.", "The sums count the calculated bands' states within 1.2 eV of the band edges, with BoltzTraP2's limit on the Fermi function's argument (fd._FD_XMAX) set to 60. For the second set, our script finds the mean squared velocity at each energy in bins of 0.005 meV, on up to eight randomly shifted k-meshes.", "BoltzTraP2 interpolated the bands from 599 k-points that symmetry leaves distinct, and misses further points near the edges by about 1 meV. The crystal's lattice planes lie up to 11.0 Å apart, so each k-point near a band edge was put on a line of 16 across the zone, at right angles to those planes. As a check, the sums were repeated with lines of half as many, and with a Fourier series that is smoother from one line to the next, each time with other random shifts. That changes the given tables of Seebeck coefficients and conductivities by 2% or less, with a coefficient's size taken as at least 86 μV/K and at most 500.", "The undoped values hang on the gap, and the coefficient above all on the assumption that electrons and holes have the same relaxation time. At 900 K they hold only for a perfect crystal, since a real one's defects can outnumber so few carriers. At 300 and 600 K so few carriers cross the gap that they aren't given.", "The highest power factor is sought among the dopings of 10¹⁷ to 10²¹ per cm³ that give the coefficient the carriers' own sign, and leave the Fermi level within 0.5 eV of the gap. At 900 K it is still rising at one of those limits. At 300 and 900 K its coefficient is under 100 μV/K in size, so the carriers' own conduction of heat would leave a poor thermoelectric."]}, "run_times": {"this_property": ["r²SCAN+SOC single point with band energies, 3 runs (8 atoms, 50 k-points): from 14 s (bands at 40 k-points) to 21 s (bands at 91 k-points) on 16 vCPUs (AMD EPYC), summing to 54 s.", "r²SCAN+SOC single point with band energies, 2 runs (8 atoms, 50 k-points, bands at 208 k-points): 1.9 to 3.5 min each on 4 vCPUs (Intel Xeon).", "BoltzTraP2, band interpolation and Boltzmann transport, 3 runs (8 atoms, 16 bands): from 21 s (326 irreducible k-points) to 25 s (599 irreducible k-points) on 4 vCPUs (AMD EPYC), summing to 68 s.", "BoltzTraP2, band interpolation and search for valleys (8 atoms, 16 bands, 189 irreducible k-points): 3 s on 4 vCPUs (AMD EPYC).", "Together these used 41 vCPU-minutes."]}}